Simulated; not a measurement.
{"molecule": "TaH2F3", "what": "The cross section and rate for the ionisation of trifluorodihydridotantalum by electrons, with its polarisability, in the gas", "formula": "H2F3Ta", "about": "Each species is calculated as one molecule in vacuum, in its lowest form found. Molecules are chosen to fill series, and some have never been made.", "series": ["The ions of MH2F3, in the gas", "The ions of TaHₙF3, in the gas", "The ions of TaH₅₋ₙFₙ, in the gas", "The ions of TaH2Fₙ, in the gas"], "method": {"structure": "The lowest form found of the neutral, a singlet, from starts that the learned potential OrbMol-v2 proposed. It was relaxed in ωB97X-D3(BJ), in PySCF.", "cross_section": "The binary-encounter-Bethe (BEB) model of Kim and Rudd (Phys. Rev. A 50, 3954), a formula with no fitted constant, on the binding and kinetic energies of Hartree–Fock orbitals from PySCF 2.15.1. Those are in def2-TZVP. The level with the largest share (99%) of the orbital that ωB97X-D3(BJ)'s ion lacks is moved to ωB97M-V's vertical ionisation energy, as is any that lies above that, and the others keep Hartree–Fock's energies, which are often too deep. The rates depend strongly on those levels, so they're rougher than the peak. It's the total over all the ions that a collision gives, but leaves out excitation followed by autoionisation. Orbitals of like energies are listed together. Atoms beyond Ne have that basis uncontracted, and SBKJC core potentials, after Huo and Kim (Chem. Phys. Lett. 319, 576). Ionisation from those cores is left out.", "on_G₀W₀'s_levels": "The same sum, on ωB97X-D3(BJ)'s orbitals in that basis, with their binding energies from PySCF's G₀W₀ (density-fitted, by analytic continuation), and with no level moved. Each estimates a band of the photoelectron spectrum, without spin–orbit coupling, though beyond about 20 eV a real band often breaks up into satellites. Levels that DFT puts deeper than 40 eV only keep DFT's energies, and are marked so. A level's make-up is Löwdin's, in the free atoms' orbitals.", "dipole_and_polarisability": "ωB97M-V without its VV10 term, in PySCF, with all electrons in x2c-TZVPPall and diffuse functions. The polarisability is the electronic part alone, from the dipole in small static fields."}, "checks_against_measurements": ["On 1 measured peak cross section of a transition metal's compound, BEB on Hartree–Fock's levels is off by 0.30 Å² (2.0%), but that is too few to judge. BEB on G₀W₀'s levels is off by 9.7%.", "The rates, and the cross sections away from the peak, aren't checked.", "On 23 measured first photoelectron bands of transition metals' compounds (mostly closed shells), G₀W₀ is off by a mean of 0.25 eV (2.6%) and at most 0.7 eV, which passes the limit of 5% that was set beforehand. Their deeper levels aren't checked.", "On 16 measured polarisabilities (of hydrides, halides, three metallocenes and OsO4), ωB97M-V is off by a mean of 0.31 Å³ (3.6%), which passes the limit of 6% that was set beforehand, as do its trends. It had no case like this one, so this counts as unchecked."], "vertical_ionisation_energy_eV": {"ωB97M-V": 12.0, "PBE0-D3(BJ)": 11.76, "r²SCAN-D4": 11.55, "B2GP-PLYP-D3(BJ)": 11.89, "CCSD(T)": 11.94}, "Hartree–Fock_orbitals_[binding_eV,kinetic_eV,electrons]": [[13.0, 29.3, 2, "moved to the ionisation energy"], [14.4, 21.8, 2], [17.8, 84.7, 6], [17.9, 78.9, 2], [18.4, 77.3, 2], [19.0, 78.2, 2], [19.5, 78.3, 4], [20.3, 79.4, 2], [41.8, 107.6, 2], [43.1, 104.9, 4], [53.3, 47.7, 6], [92.0, 36.1, 2], [715.9, 1013.4, 6]], "BEB_cross_section_Å²": {"15 eV": 0.31, "20 eV": 1.23, "30 eV": 3.54, "50 eV": 5.78, "70 eV": 6.69, "100 eV": 7.06, "200 eV": 6.34, "500 eV": 4.13, "1000 eV": 2.62}, "its_peak": {"eV": 106, "Å²": 7.07}, "BEB_rate_coefficient_for_Maxwellian_electrons_m³_per_s": {"kT = 2 eV": {"value": 4.4e-17, "with_the_methods'_highest_and_lowest_ionisation_energies": [4.4e-17, 5.5e-17]}, "kT = 3 eV": {"value": 5.3e-16, "with_the_methods'_highest_and_lowest_ionisation_energies": [5.3e-16, 6e-16]}, "kT = 5 eV": {"value": 4.8e-15, "with_the_methods'_highest_and_lowest_ionisation_energies": [4.8e-15, 5.2e-15]}, "kT = 10 eV": {"value": 3.4e-14, "with_the_methods'_highest_and_lowest_ionisation_energies": [3.4e-14, 3.5e-14]}}, "on_G₀W₀'s_levels": {"G₀W₀_levels_[binding_eV,kinetic_eV,electrons,make-up]": [[12.0, 34.2, 2, "57% H 1s, 25% Ta 5d"], [13.4, 24.1, 2, "49% H 1s, 25% Ta 5d"], [15.5, 89.1, 4, "98% F 2p"], [15.7, 79.4, 4, "94% F 2p"], [16.2, 76.2, 2, "84% F 2p"], [16.5, 77.2, 2, "86% F 2p"], [17.1, 72.8, 2, "81% F 2p"], [17.2, 82.5, 2, "88% F 2p"], [17.7, 80.0, 2, "83% F 2p"], [36.2, 110.3, 2, "95% F 2s"], [37.1, 106.5, 4, "86% F 2s"], [47.9, 46.8, 6, "95% Ta 5p", "DFT's"], [82.2, 36.5, 2, "98% Ta 5s", "DFT's"], [674.4, 1012.9, 6, "100% F 1s", "DFT's"]], "BEB_cross_section_Å²": {"12 eV": 0.00211, "15 eV": 0.377, "20 eV": 1.88, "30 eV": 4.54, "50 eV": 7.03, "70 eV": 8.01, "100 eV": 8.36, "200 eV": 7.39, "500 eV": 4.76, "1000 eV": 3.0}, "its_peak": {"eV": 100, "Å²": 8.36}, "BEB_rate_coefficient_for_Maxwellian_electrons_m³_per_s": {"kT = 2 eV": 5.8e-17, "kT = 3 eV": 7.2e-16, "kT = 5 eV": 6.5e-15, "kT = 10 eV": 4.3e-14}, "agreement": "Its first level, at 11.97 eV, is within 1% of ωB97M-V's vertical ionisation energy. Its peak is 18% above that on Hartree–Fock's levels, and its rate at kT = 3 eV is 37% above theirs."}, "in_ωB97M-V": {"dipole_moment_D": 0.04, "mean_polarisability_Å³": 6.46}, "atoms_in_ωB97X-D3(BJ)_Å": "Ta 0.000 0.000 0.000; H 1.714 0.349 -0.049; H -1.068 0.534 -1.280; F -0.695 -0.948 1.432; F -0.198 1.721 0.706; F 0.393 -1.455 -1.109", "run_times": ["ωB97X-D3(BJ) relaxations of a neutral species, with its vibrations, and its single points in four functionals and with spin–orbit coupling, and its ions at that structure, its Hartree–Fock orbitals and its dipole in small fields, in PySCF (6 atoms): 574 s on 4 vCPUs (Intel Xeon).", "ωB97X-D3(BJ) single points of a neutral and its cation, with the neutral's Hartree–Fock orbitals and G0W0 levels, in PySCF (6 atoms): 25 s on 4 vCPUs (Intel Xeon)."]}